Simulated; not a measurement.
{"formula": "ScZnGa", "space_group": "Imm2", "property": "relaxed structure and formation energy", "method": {"name": "r²SCAN", "program": "dft", "known_error": "On alloys and other crystals with few anions or none in our tests, it missed measured formation enthalpies by 0.05 eV per atom and volumes by 1.5% on average. Its competing phases and elements may have used any of our builds. Put on one zero, their energies agreed within 0.13 meV per atom in nine of ten, but about one magnetic run in fifty ended in another state."}, "notes": ["A learned potential took the relaxation's first steps, and DFT finished it. No distortion of lower symmetry was looked for, except any that an order of spins or orbitals brings, so the crystal may be unstable against one.", "The hull is built from a list of measured and predicted phases of these elements, in the same method. Most of those were relaxed by a learned potential and then loosely by DFT, which in a few left the potential's cell as it was.", "In our tests the cohesive energies of 22 transition metals missed by 0.4 eV per atom on average, and a compound carries its elements' errors in proportion.", "The states at the Fermi level are averaged over about 0.1 eV.", "A label such as Sc1 counts that element's sites, in the structure's order.", "The formation energy is relative to hcp Sc (ferromagnetic in r²SCAN, unlike the real metal; the moments lower that metal by about 40 meV per Sc atom), hcp Zn and α-Ga."], "caution": "Some of these results are doubtful; see the notes after them.", "structure": {"cell": {"a": 4.269, "b": 6.553, "c": 7.424}, "sites": [["Sc", "2a", 0, 0, 0], ["Sc", "2b", 0, 0.5, 0.0039], ["Zn", "4d", 0, 0.2209, 0.3338], ["Ga", "4d", 0, 0.234, 0.6693]], "relaxed_in": "r²SCAN", "before_relaxation": {"source": "a calculated one from the Open Quantum Materials Database", "space_group": "Imm2", "cell": {"a": 4.315, "b": 6.515, "c": 7.497}, "sites": [["Sc", "2a", 0, 0, 0], ["Sc", "2b", 0, 0.5, 0.0043], ["Zn", "4d", 0, 0.2284, 0.3348], ["Ga", "4d", 0, 0.2399, 0.6688]]}}, "values": {"formation_energy_eV_per_atom": -0.574, "energy_above_hull_meV_per_atom": 43, "cohesive_energy_eV_per_atom": 3.35, "band_gap_eV": 0.0, "states_at_fermi_level_per_eV_per_atom": 0.45, "unenhanced_sommerfeld_coefficient_mJ_per_K2_per_mol_of_atoms": 1.05, "density_g_per_cm3": 5.76, "volume_Å3_per_atom": 17.31, "magnetic_order": "ferromagnetic", "kind_of_order_is_decided_in_this_method": false, "net_moment_μB_per_formula_unit": 0.16, "dimensions_of_bonding": 3, "is_polar": true, "nearest_neighbours_Å": {"Zn–Ga": 2.48, "Sc–Zn": 2.87}, "neighbours": {"Sc1": "6 Zn (2 at 2.87 and 4 at 3.07 Å), 6 Ga (2 at 2.89 and 4 at 3.03 Å) and 2 Sc at 3.28 Å", "Sc2": "6 Zn (4 at 2.87 and 2 at 3.06 Å), 6 Ga (4 at 2.90 and 2 at 3.04 Å) and 2 Sc at 3.28 Å", "Zn": "3 Ga (2 at 2.48 and 1 at 2.49 Å), 6 Sc (3 at 2.87, 1 at 3.06 and 2 at 3.07 Å) and 1 Zn at 2.90 Å", "Ga": "3 Zn (2 at 2.48 and 1 at 2.49 Å), 6 Sc at 2.89 to 3.04 Å and 1 Ga at 3.07 Å"}, "lowest_mixture_of_other_formulas": [{"formula": "Sc3Zn4Ga2", "space_group": "C2/m", "share_of_atoms": 0.6, "formation_energy_eV_per_atom": -0.527, "structure_is_from": "Alexandria"}, {"formula": "Sc2ZnGa3", "space_group": "P3m1", "share_of_atoms": 0.4, "formation_energy_eV_per_atom": -0.619, "structure_is_by_analogy": true}], "energy_above_that_mixture_meV_per_atom": -10}, "notes_on_the_results": {"notes": ["The crystal lies 43 meV per atom above another structure of this formula, one from our own calculations in space group P6_3mc. That structure has a formation energy of −0.617 eV per atom and 17.4 Å³ per atom, and is listed with 6 atoms in its primitive cell. On its own mesh of k-points, that structure's gap is zero in r²SCAN.", "The magnetic order is undecided, since the lowest states are too close to rank with confidence. DFT often gives a metal weak moments that the real one lacks, so this one's may not be real."]}, "run_times": {"relaxation_and_ground_state": ["The learned potential PET-MAD, first guess at the structure, which DFT may not use (6 atoms): 12 s on 4 vCPUs (AMD EPYC).", "r²SCAN single point, 10 runs: from 12 s (6 atoms, 864 k-points) to 57 s (6 atoms, 864 k-points, spin-polarised) on 4 vCPUs (Intel Xeon), summing to 5.0 min.", "r²SCAN single point, 2 runs (12 atoms, 192 k-points, spin-polarised, light settings): 8 to 25 s each on 16 vCPUs (Intel Xeon).", "r²SCAN relaxation (6 atoms, 360 k-points, spin-polarised, 5 steps): 10 s on 16 vCPUs (AMD EPYC).", "r²SCAN single point with band energies (6 atoms, 864 k-points, bands at 348 k-points, spin-polarised): 35 s on 16 vCPUs (Intel Xeon).", "Together these used 42 vCPU-minutes."]}}